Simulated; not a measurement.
{"material": "amorphous Si₇₇Zr₁₄B₉ oxide", "family": "silicate glasses and oxynitrides", "design": {"base": "Si", "second": "B", "second_percent": 9, "third": "Zr", "third_percent": 14, "fourth": null, "fourth_percent": 0, "nitrogen": 0}, "nominal_atomic_percent": {"B": 3.05, "O": 66.16, "Si": 26.06, "Zr": 4.74}, "method": "One cell of this glass, which learned potentials quenched from the melt and DFT then relaxed. One cell's values scatter about the glass's. Springs kept the hot anions from pairing. So fast a quench leaves more disorder than a real glass has, and the composition may really crystallise or unmix. VASP then calculated the cells in r²SCAN+rVV10 at one k-point, without spin. A cell counts as relaxed if no force is over 0.15 eV/Å. A learned potential proposes how the ions follow a strain or a field, and directions in which it slides are pinned. That can leave one cell's modulus a fifth too high. The moduli are Voigt's averages, an upper bound. Neighbours are counted within 1.32 times the cation's usual distance to its three nearest anions, and their means are over the cations. The mean bond length averages each kind of bond's median. The formation energy is from the elements' crystals and molecules, whose runs had their own cutoff and k-meshes, with no correction. The electrons' responses are plain r²SCAN's. The spectrum is of independent electrons on a finer mesh, with the empty bands raised by HSE06's shift. Tauc's line is fitted where α is 30,000 to 200,000 per cm, and no gap is given where it ends well below the cells' lowest transitions. The index is at 633 nm, from ε∞ in a finite field, with that spectrum's dispersion.", "check_against_measurements": {"summary": "Against measurements on dense films and bulk glasses of oxides and oxynitrides, this method's mean error, and its root-mean-square error in a change, were: density 1% low and 5% (45 cases); Young's modulus 18% low and 21% (29 cases); index 1% high and 3% (34 cases); dielectric constant κ 3% low and 37% (76 cases); Tauc gap 13% low and 23% (31 cases, and 1 with no value). Over amorphous materials of all sorts, they were 1% high and 2% for 50 bond lengths, and 1% high and 13% for 53 coordination numbers. No formation energy or thermal conductivity was compared.", "properties": {"density": {"bar": "met", "least_change_taken_as_resolved": "12%"}, "Young's modulus": {"bar": "missed, with an error in a change of 21% (23% among films), against a bar of 11% and 64% for predicting no change", "least_change_taken_as_resolved": "26%"}, "refractive index": {"bar": "missed, with an error in a change of 4.1% among films, against a bar of 3.5% and 19% for predicting no change", "least_change_taken_as_resolved": "7%"}, "dielectric constant κ": {"bar": "missed, with an error in a change of 37% (45% among films), against a bar of 15% and 90% for predicting no change", "least_change_taken_as_resolved": "57%"}, "Tauc gap": {"bar": "missed, with an error in a change of 23%, against a bar of 9% and 39% for predicting no change", "least_change_taken_as_resolved": "26%"}, "mean bond length": {"bar": "missed, with an error in a change of 2.7% among films, against a bar of 2% and 22% for predicting no change", "least_change_taken_as_resolved": "4%"}, "mean coordination number": {"bar": "missed, with an error in a change of 13% (15% among films), against a bar of 10% and 69% for predicting no change", "least_change_taken_as_resolved": "17%"}}}, "atoms_in_the_cell": {"B": 2, "O": 65, "Si": 26, "Zr": 5}, "density_g_per_cm3": 2.462, "youngs_modulus_gpa": 52.448, "mean_coordination": 4.0, "mean_bond_length_angstrom": 1.674, "formation_energy_ev_per_atom": -3.006, "static_dielectric_constant": 4.803, "refractive_index": 1.527, "tauc_gap_ev": 6.137, "bulk_modulus_gpa": 36.462, "shear_modulus_gpa": 20.808, "electronic_dielectric_constant": 2.297, "hse06_gap_between_levels_at_gamma_ev": 5.692, "failures": [], "structure_from_the_learned_potential": {"cubic_cell_side_angstrom": 11.493, "positions_angstrom": {"B": [[5.61, 9.066, 2.875], [5.789, 8.411, 0.297]], "O": [[10.66, 11.156, 10.116], [8.593, 0.43, 5.452], [1.951, 2.639, 5.24], [6.073, 10.228, 8.307], [3.401, 0.636, 4.11], [10.435, 2.522, 9.061], [2.962, 8.553, 10.385], [1.312, 9.59, 8.533], [5.511, 7.11, 0.071], [11.307, 0.239, 1.074], [8.302, 4.718, 0.365], [10.389, 5.889, 1.632], [6.509, 4.847, 6.367], [7.564, 5.215, 9.342], [3.637, 10.707, 9.094], [4.87, 10.09, 3.464], [9.702, 8.931, 4.617], [10.735, 3.747, 0.005], [10.506, 2.497, 6.315], [4.996, 6.144, 9.022], [7.961, 3.412, 4.585], [0.712, 9.187, 5.227], [3.615, 3.099, 7.187], [8.349, 10.025, 9.529], [10.204, 1.721, 3.027], [4.686, 0.639, 7.134], [5.569, 7.385, 6.14], [1.562, 4.706, 6.995], [10.086, 6.094, 10.543], [2.345, 10.416, 2.243], [0.907, 4.168, 9.498], [1.257, 1.546, 2.912], [0.466, 6.626, 8.681], [6.305, 8.237, 3.704], [3.086, 7.82, 3.96], [5.713, 4.596, 11.07], [1.666, 10.802, 10.849], [5.875, 2.656, 8.316], [3.398, 4.837, 5.145], [7.239, 7.929, 8.522], [3.44, 3.073, 3.154], [5.666, 8.99, 1.53], [6.21, 9.221, 10.775], [3.275, 5.973, 10.951], [11.321, 8.306, 2.735], [10.065, 10.098, 7.659], [2.738, 7.677, 1.384], [7.571, 2.763, 10.212], [0.771, 1.753, 10.691], [2.12, 7.392, 6.839], [7.123, 9.554, 5.893], [10.36, 7.361, 6.626], [5.704, 2.483, 5.647], [3.963, 9.716, 6.636], [1.186, 6.14, 2.952], [8.361, 3.204, 7.653], [10.547, 8.529, 9.727], [11.171, 10.901, 3.541], [10.541, 4.717, 7.684], [7.792, 0.809, 8.239], [0.869, 7.173, 11.196], [5.67, 4.391, 3.861], [3.728, 5.644, 2.652], [10.271, 6.373, 4.165], [8.005, 7.094, 5.425]], "Si": [[11.162, 9.369, 3.986], [4.08, 4.468, 3.675], [6.51, 3.826, 5.139], [0.365, 0.225, 11.064], [6.921, 9.258, 9.338], [11.216, 7.118, 10.078], [4.872, 5.928, 10.628], [2.477, 1.973, 3.849], [2.367, 9.913, 9.701], [7.276, 4.315, 10.65], [4.569, 10.674, 7.783], [7.421, 2.308, 8.651], [6.756, 8.134, 5.273], [2.475, 7.342, 11.334], [2.647, 6.847, 2.753], [9.588, 7.404, 5.23], [11.392, 0.711, 2.602], [9.877, 5.094, 0.318], [9.97, 3.203, 7.656], [4.964, 2.216, 7.064], [9.96, 9.976, 9.294], [3.466, 10.816, 3.182], [11.453, 3.05, 10.216], [2.605, 3.819, 6.16], [0.543, 5.054, 8.183], [11.152, 6.674, 2.829]], "Zr": [[9.352, 2.066, 4.761], [6.603, 6.127, 7.891], [0.472, 8.481, 7.089], [3.622, 7.951, 5.841], [8.213, 10.822, 6.973]]}}, "structure_relaxed_by_dft": {"cubic_cell_side_angstrom": 11.488, "positions_angstrom": {"B": [[5.599, 9.041, 2.871], [5.789, 8.394, 0.292]], "O": [[10.669, 11.145, 10.12], [8.586, 0.426, 5.427], [1.939, 2.647, 5.224], [6.068, 10.22, 8.296], [3.401, 0.638, 4.117], [10.414, 2.528, 9.062], [2.978, 8.55, 10.372], [1.309, 9.59, 8.55], [5.493, 7.096, 0.064], [11.312, 0.227, 1.079], [8.292, 4.718, 0.373], [10.382, 5.887, 1.639], [6.506, 4.852, 6.369], [7.571, 5.216, 9.343], [3.64, 10.716, 9.086], [4.847, 10.066, 3.452], [9.702, 8.936, 4.62], [10.727, 3.745, 0.01], [10.509, 2.485, 6.317], [5.001, 6.156, 9.003], [7.971, 3.429, 4.592], [0.718, 9.185, 5.232], [3.607, 3.096, 7.169], [8.352, 10.035, 9.529], [10.212, 1.743, 3.012], [4.685, 0.637, 7.11], [5.571, 7.38, 6.159], [1.552, 4.704, 6.984], [10.08, 6.092, 10.543], [2.26, 10.335, 2.374], [0.898, 4.167, 9.491], [1.271, 1.543, 2.896], [0.465, 6.624, 8.675], [6.282, 8.211, 3.712], [3.101, 7.802, 3.958], [5.703, 4.586, 11.052], [1.687, 10.798, 10.866], [5.868, 2.648, 8.307], [3.393, 4.843, 5.133], [7.272, 7.942, 8.503], [3.452, 3.069, 3.151], [5.677, 8.963, 1.529], [6.217, 9.201, 10.761], [3.26, 5.966, 10.925], [11.31, 8.309, 2.734], [10.069, 10.115, 7.652], [2.744, 7.676, 1.374], [7.568, 2.76, 10.205], [0.772, 1.749, 10.68], [2.117, 7.382, 6.852], [7.112, 9.552, 5.876], [10.356, 7.37, 6.641], [5.702, 2.494, 5.636], [3.959, 9.699, 6.631], [1.19, 6.142, 2.955], [8.349, 3.201, 7.641], [10.531, 8.522, 9.701], [11.155, 10.914, 3.559], [10.527, 4.721, 7.678], [7.789, 0.801, 8.229], [0.864, 7.193, 11.183], [5.674, 4.411, 3.858], [3.725, 5.634, 2.627], [10.276, 6.377, 4.178], [8.006, 7.094, 5.434]], "Si": [[11.167, 9.375, 3.985], [4.084, 4.473, 3.665], [6.512, 3.838, 5.135], [0.379, 0.222, 11.065], [6.927, 9.263, 9.328], [11.205, 7.117, 10.067], [4.862, 5.919, 10.609], [2.481, 1.975, 3.842], [2.38, 9.914, 9.705], [7.271, 4.312, 10.648], [4.569, 10.671, 7.769], [7.414, 2.302, 8.644], [6.748, 8.123, 5.275], [2.474, 7.34, 11.319], [2.652, 6.844, 2.741], [9.59, 7.411, 5.238], [11.393, 0.713, 2.603], [9.868, 5.093, 0.326], [9.959, 3.203, 7.651], [4.96, 2.216, 7.051], [9.96, 9.98, 9.286], [3.429, 10.778, 3.237], [11.443, 3.048, 10.215], [2.597, 3.823, 6.147], [0.537, 5.054, 8.175], [11.148, 6.675, 2.833]], "Zr": [[9.356, 2.071, 4.752], [6.624, 6.136, 7.885], [0.478, 8.482, 7.099], [3.623, 7.926, 5.845], [8.213, 10.816, 6.952]]}}, "run_times": ["melt and quench on the learned potential PET-MAD-S 1.6 (with VASP's single points, to correct its pressure), 6 runs (98 to 103 atoms): 3,771 to 7,371 s each on 4 vCPUs (AMD EPYC, Intel Xeon).", "r²SCAN+rVV10 relaxation in VASP, 6 runs (98 to 103 atoms): 345 to 954 s each on 16 vCPUs (AMD EPYC).", "r²SCAN response to a field in VASP, 4 runs (98 to 103 atoms): 868 to 2,184 s each on 16 vCPUs (AMD EPYC, Intel Xeon).", "r²SCAN+rVV10 force constants in VASP, 4 runs (98 to 103 atoms): 381 to 605 s each on 16 vCPUs (AMD EPYC, Intel Xeon).", "r²SCAN+rVV10 elastic constants in VASP, 6 runs (98 to 103 atoms): 835 to 1,547 s each on 16 vCPUs (AMD EPYC).", "HSE06 levels in VASP, 4 runs (98 to 103 atoms): 143 to 206 s each on 16 vCPUs (AMD EPYC, Intel Xeon).", "r²SCAN optical spectrum in VASP, 4 runs (98 to 103 atoms): 569 to 957 s each on 16 vCPUs (AMD EPYC).", "r²SCAN response to a field in VASP (again, by damped steps, as the Born charges had missed their sum rule) (98 atoms): 1,142 s on 16 vCPUs (Intel Xeon)."]}